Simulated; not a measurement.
{"formula": "SiSb", "space_group": "C2/m", "property": "Mössbauer parameters", "of": {"nucleus": "121Sb"}, "method": {"name": "r²SCAN+rVV10", "program": "dft", "known_error": "In our tests its isomer shifts missed 16 measured ones by 0.5 mm/s on average, and its quadrupole couplings missed 83 measured ones of various elements, three of them Sb's, by 10% in the median."}, "notes": ["The parameters are for atoms at rest. Velocities are for the γ ray of 37.13 keV. The coupling is eQVzz, for the ground level's tabulated quadrupole moment Q of −543 mb (Stone, IAEA, INDC(NDS)-0833, 2021). A site's number counts its element's sites in the structure's order.", "The isomer shift is against InSb, from the density at the nucleus by a straight line that is fitted to the measured shifts of 16 sites. In our tests that line put InSb itself at +0.47 mm/s, and not at zero. How well it ranks similar crystals hasn't been tested.", "Spin–orbit coupling is left out, which can move the gradients at and beside Sb. In our tests it moved some heavy elements' by next to nothing, and Bi's in Bi₂Se₃ by over half.", "The remaining notes are on the crystal's structure and ground state.", "Without spin–orbit coupling, a narrow gap in r²SCAN+rVV10 of a compound of Sb, Te, Hg or Tl can be too wide as well as too narrow."], "values": {"sites": {"Sb1": {"isomer_shift_mm_per_s": -1.29, "quadrupole_coupling_mm_per_s": 6.85, "Vzz_1e21_V_per_m2": -15.6, "asymmetry": 0.09, "Vzz_axis": "along a"}, "Sb2": {"isomer_shift_mm_per_s": -1.58, "quadrupole_coupling_mm_per_s": 7.63, "Vzz_1e21_V_per_m2": -17.4, "asymmetry": 0.1, "Vzz_axis": "at 59° to its shortest bond (to Si)"}, "Sb3": {"isomer_shift_mm_per_s": -1.34, "quadrupole_coupling_mm_per_s": 6.39, "Vzz_1e21_V_per_m2": -14.6, "asymmetry": 0.08, "Vzz_axis": "at 52° to its shortest bond (to Si)"}}, "mean_isomer_shift_mm_per_s": -1.4}, "structure": {"cell": {"a": 16.973, "b": 4.007, "c": 10.246, "beta": 105.28}, "sites": [["Si", "4i", 0.0622, 0, 0.0832], ["Si", "4i", 0.2675, 0, 0.7067], ["Si", "4i", 0.3685, 0, 0.5909], ["Sb", "4i", 0.0334, 0, 0.3224], ["Sb", "4i", 0.3335, 0, 0.3285], ["Sb", "4i", 0.3489, 0, 0.9593]], "relaxed_in": "r²SCAN+rVV10", "starting_structure": "a guess, made by putting other elements into a known structure and scaling its cell"}, "ground_state": {"method": "r²SCAN+rVV10", "program": "dft", "energy_above_hull_meV_per_atom": 105, "magnetic_order": "none"}, "notes_on_the_results": {"notes": ["By Löwdin's projections, Sb1's valence shell holds 1.68 s and 3.26 p electrons, of which the p orbital along the axis of Vzz holds 1.26 electrons, and the two across it 1.00 each on average; Sb2's valence shell holds 1.67 s and 3.22 p electrons, of which the p orbital along the axis of Vzz holds 1.26 electrons, and the two across it 0.98 each on average; Sb3's valence shell holds 1.68 s and 3.24 p electrons, of which the p orbital along the axis of Vzz holds 1.25 electrons, and the two across it 1.00 each on average. These counts move charge from anions to cations, so they compare only between sites with like neighbours, and to about 0.03 electron. In our tests such counts followed large changes of a gradient, but not always those of about 10%. In a few test crystals an s electron was worth about −19 mm/s of shift, and a p electron +1."]}, "run_times": {"this_property": ["r²SCAN+rVV10 single point with electric field gradients (12 atoms, 120 k-points): 12 s on 16 vCPUs (AMD EPYC).", "r²SCAN+rVV10 single point (12 atoms, 120 k-points): 13 s on 16 vCPUs (AMD EPYC).", "Together these used 6.7 vCPU-minutes."]}}